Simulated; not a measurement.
{"formula": "Na2Se", "space_group": "Fm-3m", "property": "an insulator's band gap by Slater's half-occupation idea, a semilocal stand-in for GW", "method": {"name": "the DFT-1/2 method, starting from the crystal as relaxed in r²SCAN+rVV10", "program": "VASP 6.6.1; Quantum ESPRESSO 7.5 for the free atoms' tabulated potentials", "run_in": "PBEsol-1/2", "in_general": "Ferreira, Marques and Teles's method (2008) adds to PBEsol the change in an atom's potential on losing half an electron, cut off to give the widest gap. It is self-consistent, without spin–orbit coupling. Against Tran and Blaha's measured gaps (2017), ours average 0.3 eV too wide for 32 semiconductors (at worst 1.0), and too narrow for five wide-gap oxides (0.5), seven wide-gap halides (1.0), and copper(I) oxide and halides (0.9). Quantum ESPRESSO's atomic code gives that change in the potential, and VASP the levels. Our own scripts trim the change, add it to the PAW data, choose the shells and radii, and find the band edges.", "caveats": ["Its base functional and its rule for d shells were kept here partly because the alternatives overshot measured gaps further, and this crystal may have been among those compared."]}, "values": {"band_gap_in_PBEsol-1/2_in_eV": 4.01, "excess_of_the_least_direct_gap_over_the_band_gap_in_PBEsol-1/2_in_eV": 0}, "structure": {"cell": {"a": 6.751}, "sites": [["Na", "8c", 0.25, 0.25, 0.25], ["Se", "4a", 0, 0, 0]], "relaxed_in": "r²SCAN+rVV10", "starting_structure": "a measured one from the Crystallography Open Database"}, "notes_on_the_results": {"notes": ["Band gap in PBEsol-1/2, by VASP, on the structure that r²SCAN+rVV10 gave: 4.01 eV, direct, at Γ.", "In plain PBEsol, the valence top's projection on the atoms' orbitals is 99% Se p. Half an electron was taken from Se 4p.", "The radius was scanned on a coarser k-mesh, where plain PBEsol gives a gap of 2.00 eV. With Se 4p's potential cut off at 1.94, 2.27 and 2.66 Å, the gap is 3.76, 4.01 and 3.76 eV, so 2.27 Å was taken.", "With the correction, the projection is 99% Se p at the valence top, and 53% Na s and 47% Se s at the conduction bottom. Only 29% of the bottom projects on the atoms' orbitals, so much of it lies outside their spheres, which those shares don't show.", "Band gap in r²SCAN+rVV10 itself, by our DFT code in the ground state: 2.63 eV, direct, at Γ."]}, "run_times": {"this_calculation": ["VASP, PBEsol-1/2 ground state and band-edge search, with the coarser runs that choose the correction (3 atoms, 5×5×5 k-mesh): 25 s on 16 vCPUs (AMD EPYC)."]}}